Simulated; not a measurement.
{"formula": "CoRh2Te2", "space_group": "Ibam", "property": "plasma frequency and Fermi velocity", "method": {"name": "r²SCAN", "program": "The DFT code and BoltzTraP2 26.3.1", "known_error": "In our tests on 28 metals, its plasma frequencies missed the measured ones by 13% in the median and were mostly too high, most of all in the magnets Fe and FeSn, at 1.7 and 2.6 times the measured."}, "notes": ["BoltzTraP2 interpolated the bands from 750 irreducible k-points. The sums over the Fermi surface are at 300 K, without spin–orbit coupling. The plasma frequency is Drude's, unscreened. All electrons are taken to have one mean free path λ, which isn't calculated. Correlations that make electrons heavier are left out.", "These are the figures of the magnetic order that is given, and can change much with that order.", "The remaining notes are on the crystal's structure and ground state.", "r²SCAN can give a metal moments that are too large, or that the real one lacks, and can choose the wrong order.", "r²SCAN puts the magnetic metals Cr, Fe and Co too low in energy beside many of their compounds, so this crystal's energy above the hull may be too high."], "structure": {"cell": {"a": 6.216, "b": 10.905, "c": 5.117}, "sites": [["Co", "4a", 0, 0, 0.25], ["Rh", "8j", 0.1387, 0.3941, 0], ["Te", "8j", 0.2307, 0.1481, 0]], "relaxed_in": "r²SCAN", "starting_structure": "a calculated one from the Alexandria database"}, "values": {"plasma_frequency_eV": 2.7, "rms_fermi_velocity_1e5_m_per_s": 2.81, "resistivity_times_mean_free_path_1e-16_ohm_m2": 22.2, "lowest_plasma_frequency_eV": 2.34, "highest_plasma_frequency_eV": 3.3, "resistivity_times_mean_free_path_along_best_axis_1e-16_ohm_m2": 15.5, "resistivity_times_mean_free_path_along_worst_axis_1e-16_ohm_m2": 29.3}, "ground_state": {"method": "r²SCAN", "program": "dft", "energy_above_hull_meV_per_atom": 149, "magnetic_order": "antiferromagnetic"}, "notes_on_the_results": {"notes": ["The plasma frequency is 3.30 eV along b, 2.35 along a and 2.34 along c, with a root mean square of 2.70. On their own k-mesh, these sums have 0.61 states per eV and atom at the Fermi level.", "The resistivity times λ is 15.5 × 10⁻¹⁶ Ω m² along b, 27.4 along c and 29.3 along a, with a harmonic mean of 22.2."]}, "run_times": {"this_property": ["r²SCAN single point with band energies, 9 runs (20 atoms, 252 k-points, spin-polarised): from 37 s (bands at 48 k-points) to 5.4 min (bands at 320 k-points) on 16 vCPUs, summing to 17 min.", "BoltzTraP2, band interpolation and Boltzmann transport, 4 runs (20 atoms, 18 bands): from 4 s (48 irreducible k-points) to 10 s (750 irreducible k-points) on 4 vCPUs (AMD EPYC), summing to 23 s.", "Together these used 4.6 vCPU-hours."]}}